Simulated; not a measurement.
{"formula": "Ca2Pd4GeAs3", "space_group": "P-4m2", "property": "electric field gradients and quadrupole couplings", "method": {"name": "r²SCAN", "program": "our DFT code", "known_error": "In our tests on 74 crystals, 83 quadrupole couplings of various elements lay typically 10% from the measured ones, and within 25% four times in five, though small ones can be far off."}, "notes": ["The gradients are for atoms at rest. Vzz is the tensor's principal value of largest size. A coupling is the size of eQVzz/h, for the isotope's tabulated quadrupole moment Q (Stone, IAEA, INDC(NDS)-0833, 2021). A site's number counts its element's sites in the structure's order."], "caution": "Some of these results are doubtful; see the notes after them.", "values": {"sites": {"Ca": {"Vzz_1e21_V_per_m2": 0.69, "asymmetry": 0.78, "isotope": "43Ca", "quadrupole_coupling_size_MHz": 0.681, "highest_NQR_line_MHz": 0.136}, "Pd1": {"Vzz_1e21_V_per_m2": null}, "Pd2": {"Vzz_1e21_V_per_m2": null}, "Pd3": {"Vzz_1e21_V_per_m2": null}, "Ge": {"Vzz_1e21_V_per_m2": -10.4, "asymmetry": 0.0, "isotope": "73Ge", "quadrupole_coupling_size_MHz": 49.3, "highest_NQR_line_MHz": 8.21}, "As1": {"Vzz_1e21_V_per_m2": -7.49, "asymmetry": 0.0, "Vzz_axis": "along c", "isotope": "75As", "quadrupole_coupling_size_MHz": 56.3, "highest_NQR_line_MHz": 28.2}, "As2": {"Vzz_1e21_V_per_m2": -1.8, "asymmetry": 0.43, "Vzz_axis": "at right angles to c", "isotope": "75As", "quadrupole_coupling_size_MHz": 13.5, "highest_NQR_line_MHz": 6.96}}}, "structure": {"cell": {"a": 4.263, "c": 10.424}, "sites": [["Ca", "2g", 0, 0.5, 0.2435], ["Pd", "1a", 0, 0, 0], ["Pd", "1b", 0.5, 0.5, 0], ["Pd", "2g", 0, 0.5, 0.6314], ["Ge", "1c", 0.5, 0.5, 0.5], ["As", "1d", 0, 0, 0.5], ["As", "2g", 0, 0.5, 0.8651]], "relaxed_in": "r²SCAN", "starting_structure": "a calculated one from the Alexandria database"}, "ground_state": {"method": "r²SCAN", "program": "our DFT code", "energy_above_hull_meV_per_atom": 61, "magnetic_order": "none"}, "repeats": [{"of": "a calculation of field gradients", "report": ["Where the record gives no value, any figure that this repeat has for it isn't a value either.", "Electric field gradients at As, by VASP in r²SCAN, for the crystal at rest. Vzz is the tensor's principal value of largest size, in 10²¹ V/m², and η its asymmetry. C_Q is the size of eQVzz/h, for ⁷⁵As, which has spin 3/2 and Q = +311 mb. Every atom is held where it was in our DFT code's calculation of the field gradients.", "As1: Vzz = −7.05 along c and η = 0, so ⁷⁵As has C_Q = 53.0 MHz and its NQR line at 26.5 MHz.", "As2: Vzz = −1.61 at right angles to c and η = 0.26, so ⁷⁵As has C_Q = 12.1 MHz and its NQR line at 6.12 MHz.", "Of these sites As1 counts, since its gradient is the largest.", "Vzz at other sites: Ca +0.67, Pd1 +1.49, Pd2 +0.99, Pd3 −2.59 (with η = 0.83, so of unsure sign), Ge −9.63. Vzz at Pd is unsure, since it's what is left of large parts that cancel, on which our codes have disagreed.", "In our tests in r²SCAN, gradients of over 10²¹ V/m² differed between the two codes by 2.5% in the median, and by 14% or more at one site in ten.", "The number of sites follows from the structure, which the repeat holds, so it isn't checked."]}], "notes_on_the_results": {"notes": ["In 10²¹ V/m², Vzz comes out as +1.91 (asymmetry 0.00) at Pd1, +1.38 (asymmetry 0.00) at Pd2 and +2.43 (asymmetry 0.98) at Pd3. That isn't given as a value, since it's what is left of large parts that cancel, on which our codes have disagreed.", "By Löwdin's projections, As1's p orbital along the axis of Vzz holds 1.31 electrons, and the two across it 1.13 each on average; As2's p orbital along the axis of Vzz holds 1.30 electrons, and the two across it 1.25 each on average. These counts move charge from anions to cations, so they compare only between sites with like neighbours, and to about 0.03 electron. In our tests an imbalance of under 0.2 electron followed the gradient poorly.", "At Ca and Ge, a coarser mesh of k-points may change the gradient by up to a quarter, or by 0.04 × 10²¹ V/m² where it is small.", "Where the asymmetry is near 1, Vzz's sign and axis say little."]}, "run_times": {"this_property": ["Our DFT code, r²SCAN single point with electric field gradients (10 atoms, 2,250 k-points): 32 s on 16 vCPUs (AMD EPYC).", "Our DFT code, r²SCAN single point with electric field gradients (10 atoms, 968 k-points): 52 s on 4 vCPUs (AMD EPYC).", "Our DFT code, r²SCAN single point (10 atoms, 486 k-points): 50 s on 4 vCPUs (AMD EPYC).", "Together these used 15 vCPU-minutes."]}}